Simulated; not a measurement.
{"series": "Loss of NH2Me from B(NH2Me)Z3 as a neutral molecule, in the gas", "what_changes": "the ligand Z, which stays", "about": "These values are gathered from the members' own records, and the series may have further members that aren't given here. A pair of members is compared in the methods that have both. The methods disagree on it if two put it in opposite orders, each by more than any stated margin, and it's otherwise too close to tell if one is within that margin. Signs are counted likewise. A percentage is null where the mean size is within the margin. Agreement between methods doesn't show that they're right.", "quantities": [{"quantity": "the reaction's enthalpy at 298 K, in kJ/mol", "methods_and_checks": ["Single points, in Gaussian bases, on PBE0-D3(BJ) structures, with shared vibrational and spin–orbit terms. CCSD(T) is in a triple-zeta basis, with MP2's correction to quadruple zeta. A member may never have been made. The check that follows covers only the members that are marked as within it. On 25 measured binding enthalpies of neutral ligands (mostly CO on transition metals, and amines and ethers on group 13), ωB97M-V is off by a mean of 13 kJ/mol (12%), and misses the marks that were set beforehand."], "members": [{"member": "BH3(NH2Me) (Z = H)", "note": "It's within the check.", "ωB97M-V": 140.3, "PBE0-D3(BJ)": 152.7, "r²SCAN-D4": 149.5, "ωB97M(2)": 142.3, "CCSD(T)": 138.0}, {"member": "BMe3(NH2Me) (Z = Me)", "note": "It's within the check.", "ωB97M-V": 72.9, "PBE0-D3(BJ)": 77.6, "r²SCAN-D4": 73.4, "ωB97M(2)": 77.6, "CCSD(T)": 79.7}, {"member": "BF3(NH2Me) (Z = F)", "note": "It's within the check.", "ωB97M-V": 106.6, "PBE0-D3(BJ)": 108.5, "r²SCAN-D4": 109.9, "ωB97M(2)": 107.2, "CCSD(T)": 105.9}, {"member": "BCl3(NH2Me) (Z = Cl)", "note": "It's within the check.", "ωB97M-V": 126.8, "PBE0-D3(BJ)": 129.2, "r²SCAN-D4": 122.6, "ωB97M(2)": 128.5, "CCSD(T)": 127.8}, {"member": "BBr3(NH2Me) (Z = Br)", "note": "It's within the check.", "ωB97M-V": 138.8, "PBE0-D3(BJ)": 140.7, "r²SCAN-D4": 131.6, "ωB97M(2)": 141.2, "CCSD(T)": 140.9}], "agreement": {"margin": 4.0, "all methods": {"on_each_member's_sign": {"agree": 5, "disagree": 0}, "on_each_pair's_order": {"agree": 9, "disagree": 0, "too_close_to_tell": 1}}, "PBE0-D3(BJ) against ωB97M-V": {"on_each_member's_sign": {"agree": 5, "disagree": 0}, "on_each_pair's_order": {"agree": 9, "disagree": 0, "too_close_to_tell": 1}, "mean_difference": 4.66, "mean_absolute_difference_as_percent_of_the_mean_size": 4.0, "mean_absolute_difference_in_changes_between_members_as_percent_of_their_mean_size": 14.3}, "r²SCAN-D4 against ωB97M-V": {"on_each_member's_sign": {"agree": 5, "disagree": 0}, "on_each_pair's_order": {"agree": 9, "disagree": 0, "too_close_to_tell": 1}, "mean_difference": 0.32, "mean_absolute_difference_as_percent_of_the_mean_size": 4.2, "mean_absolute_difference_in_changes_between_members_as_percent_of_their_mean_size": 24.1}, "ωB97M(2) against ωB97M-V": {"on_each_member's_sign": {"agree": 5, "disagree": 0}, "on_each_pair's_order": {"agree": 9, "disagree": 0, "too_close_to_tell": 1}, "mean_difference": 2.28, "mean_absolute_difference_as_percent_of_the_mean_size": 1.9, "mean_absolute_difference_in_changes_between_members_as_percent_of_their_mean_size": 5.3}, "CCSD(T) against ωB97M-V": {"on_each_member's_sign": {"agree": 5, "disagree": 0}, "on_each_pair's_order": {"agree": 9, "disagree": 0, "too_close_to_tell": 1}, "mean_difference": 1.38, "mean_absolute_difference_as_percent_of_the_mean_size": 2.2, "mean_absolute_difference_in_changes_between_members_as_percent_of_their_mean_size": 12.6}}}, {"quantity": "the length of the bond that breaks, in Å", "methods_and_checks": ["Relaxed in PBE0-D3(BJ), in the DFT code. On 33 measured gas-phase bond lengths, PBE0-D3(BJ) is off by a mean of 0.009 Å (0.5%), and passes the marks that were set beforehand."], "members": [{"member": "BH3(NH2Me) (Z = H)", "PBE0-D3(BJ)": 1.624}, {"member": "BMe3(NH2Me) (Z = Me)", "PBE0-D3(BJ)": 1.669}, {"member": "BF3(NH2Me) (Z = F)", "PBE0-D3(BJ)": 1.655}, {"member": "BCl3(NH2Me) (Z = Cl)", "PBE0-D3(BJ)": 1.612}, {"member": "BBr3(NH2Me) (Z = Br)", "PBE0-D3(BJ)": 1.602}]}]}